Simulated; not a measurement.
{"formula": "PrBi2O4Cl", "space_group": "P4/mmm", "property": "phonon spectrum", "method": {"name": "harmonic phonons by finite displacements in r²SCAN", "program": "Our DFT code for the forces and phonopy 4.13 for the interpolation, with our own scripts for the force constants and sums", "known_error": "In our tests of r²SCAN on insulators without moments, the highest optical frequency at Γ, without any longitudinal shift, was typically 1.3% from the measured one (91 crystals) and the entropy at 298 K 1.2% (62), with nine in ten within about 6 and 4%, but one soft polar mode was 30% too low."}, "notes": ["The force constants are from frozen waves at 7 distinct wavevectors, on a superlattice that is at least 11 Å across.", "The LO–TO splitting is from Born charges and ε∞ found by perturbation theory in our DFT code with r²SCAN.", "The optical frequencies at Γ are without the shift of the longitudinal modes.", "The sums over the modes are given whether or not the crystal survives to each temperature, and leave out anharmonicity and thermal expansion.", "The sums also lack the part of the 4f electrons that are held in the core.", "An instability between the calculated wavevectors could be missed, as could a weak one to a uniform strain.", "The Debye temperature is that of a Debye spectrum with the same mean frequency, and can lie far from the usual one, which rests on the sound waves.", "The dispersion's lines are in the reciprocal axes of the conventional cell, and run from Γ up to the wave that doubles the primitive cell. A point with * is interpolated, which is least sure for the lowest branches, and can make a real mode imaginary. At ζ = 0 the longitudinal modes have their shift for that direction.", "The vibrations are calculated without spin–orbit coupling, which can shift them with such heavy atoms.", "Our tests of these vibrations against measurement had no crystal with a partly filled 4f shell in the core.", "The remaining notes are on the crystal's structure and ground state.", "Pr is calculated as trivalent, with its 4f electrons held in the core, so their moment and levels are left out. Its PAW file is pslibrary's, regenerated with an added f projector that was set by agreement with VASP.", "Pr's filled 4f level can really lie above the anions' bands, and narrow the gap greatly.", "The gap in r²SCAN is typically 20 to 30% too narrow, by our tests.", "With spin–orbit coupling a gap in r²SCAN is usually too narrow, so it needn't be nearer the real one than the gap without.", "The ground state's values with spin–orbit coupling are our DFT code's without it, plus the changes that VASP finds in r²SCAN, since our DFT code can't add it with our PAW files that hold 4f electrons in the core."], "caution": "The crystal's structure or ground state is in some doubt; see the notes after the results.", "values": {"has_imaginary_modes": false, "highest_frequency_cm-1": 558, "optical_frequencies_at_gamma_cm-1": [54, 54, 74, 74, 107, 111, 111, 119, 205, 268, 268, 272, 272, 314, 404, 423, 436, 436, 451, 451, 525], "highest_longitudinal_frequency_at_gamma_cm-1": 527, "frequencies_at_zone_boundary_cm-1": {"Z": [16, 16, 43, 55, 55, 76, 76, 102, 108, 108, 162, 205, 268, 268, 273, 273, 314, 404, 436, 436, 451, 451, 525, 528], "X": [61, 63, 70, 90, 93, 102, 108, 109, 111, 145, 177, 189, 254, 357, 376, 380, 384, 385, 392, 412, 414, 469, 491, 493], "R": [62, 63, 82, 85, 94, 103, 104, 108, 112, 137, 182, 189, 254, 358, 376, 381, 383, 384, 392, 412, 413, 477, 486, 490], "M": [97, 97, 110, 113, 119, 119, 125, 129, 136, 136, 190, 198, 198, 220, 233, 300, 300, 303, 337, 337, 458, 530, 532, 558], "A": [102, 102, 114, 114, 114, 119, 122, 122, 136, 136, 190, 198, 198, 220, 233, 301, 301, 303, 337, 337, 461, 531, 541, 549]}, "dispersion_cm-1": {"(ζ, 0, 0)": {"ζ = 0": [0, 0, 0, 54, 54, 74, 107, 107, 111, 114, 119, 205, 268, 272, 272, 314, 404, 418, 423, 436, 451, 451, 518, 525], "ζ = 1/8*": [14, 30, 48, 57, 69, 76, 106, 108, 111, 112, 133, 197, 278, 280, 282, 319, 397, 418, 419, 433, 449, 455, 516, 521], "ζ = 1/4*": [39, 52, 61, 81, 82, 89, 105, 108, 110, 120, 159, 185, 274, 305, 305, 343, 388, 411, 414, 426, 441, 462, 507, 511], "ζ = 3/8*": [60, 61, 62, 89, 90, 99, 109, 109, 110, 136, 179, 181, 260, 337, 342, 366, 386, 401, 409, 412, 425, 468, 495, 500], "ζ = 1/2": [61, 63, 70, 90, 93, 102, 108, 109, 111, 145, 177, 189, 254, 357, 376, 380, 384, 385, 392, 412, 414, 469, 491, 493]}, "(ζ, ζ, 0)": {"ζ = 0": [0, 0, 0, 54, 54, 74, 107, 107, 111, 114, 119, 205, 268, 272, 272, 314, 404, 418, 423, 436, 451, 451, 518, 525], "ζ = 1/8*": [23, 35, 66, 70, 71, 81, 103, 105, 114, 126, 134, 192, 252, 259, 312, 320, 395, 418, 424, 426, 439, 465, 514, 524], "ζ = 1/4*": [62, 67, 85, 94, 95, 99, 100, 108, 122, 158, 163, 175, 220, 242, 297, 335, 367, 394, 396, 412, 433, 501, 511, 535], "ζ = 3/8*": [90, 98, 98, 102, 109, 111, 111, 125, 125, 156, 187, 189, 200, 231, 263, 312, 320, 327, 359, 365, 452, 525, 526, 551], "ζ = 1/2": [97, 97, 110, 113, 119, 119, 125, 129, 136, 136, 190, 198, 198, 220, 233, 300, 300, 303, 337, 337, 458, 530, 532, 558]}, "(0, 0, ζ)": {"ζ = 0": [0, 0, 0, 54, 54, 74, 74, 111, 111, 119, 156, 205, 268, 268, 272, 272, 314, 404, 436, 436, 451, 451, 525, 527], "ζ = 1/8*": [6, 6, 15, 54, 54, 74, 74, 110, 110, 116, 157, 205, 268, 268, 272, 272, 314, 404, 436, 436, 451, 451, 525, 527], "ζ = 1/4*": [12, 12, 29, 55, 55, 75, 75, 109, 109, 111, 160, 205, 268, 268, 272, 272, 314, 404, 436, 436, 451, 451, 525, 528], "ζ = 3/8*": [15, 15, 39, 55, 55, 75, 75, 105, 108, 108, 161, 205, 268, 268, 272, 272, 314, 404, 436, 436, 451, 451, 525, 528], "ζ = 1/2": [16, 16, 43, 55, 55, 76, 76, 102, 108, 108, 162, 205, 268, 268, 273, 273, 314, 404, 436, 436, 451, 451, 525, 528]}}, "density_of_states": {"bin_width_cm-1": 40, "percent_of_modes": [1, 9, 27, 5, 8, 2, 6, 5, 6, 8, 8, 3, 7, 4]}, "mean_frequency_cm-1": 249, "mean_frequency_by_element_cm-1": {"Pr": 145, "Bi": 110, "O": 380, "Cl": 107}, "debye_temperature_of_the_mean_frequency_K": 478, "widest_gap_cm-1": 0, "zero_point_energy_meV_per_atom": 46.3, "vibrational_free_energy_meV_per_atom": {"50 K": 46, "100 K": 42, "200 K": 27, "298 K": 2, "600 K": -114, "1000 K": -325}, "vibrational_entropy_J_per_K_mol_atoms": {"50 K": 3.3, "100 K": 9.5, "200 K": 20.1, "298 K": 28.2, "600 K": 44.2, "1000 K": 56.6}, "isochoric_heat_capacity_J_per_K_mol_atoms": {"50 K": 6.2, "100 K": 12.0, "200 K": 18.6, "298 K": 21.5, "600 K": 24.0, "1000 K": 24.6}, "isochoric_specific_heat_at_298_K_J_per_g_K": 0.261, "mean_on_site_force_constant_N_per_m": {"Pr": 208, "Bi": 200, "O": 146, "Cl": 26}, "rms_displacement_along_one_axis_at_298_K_Å": {"Pr": 0.079, "Bi": 0.081, "O": 0.088, "Cl": 0.145}, "rms_displacement_along_one_axis_at_0_K_Å": {"Pr": 0.032, "Bi": 0.031, "O": 0.057, "Cl": 0.068}, "rms_displacement_by_axis_at_298_K_Å": {"Pr": {"c": 0.094, "perpendicular to c": 0.07}, "Bi": {"c": 0.082, "perpendicular to c": 0.08}, "O": {"c": 0.1, "perpendicular to c": 0.082}, "Cl": {"c": 0.142, "perpendicular to c": 0.147}}}, "structure": {"cell": {"a": 3.94, "c": 9.119}, "sites": [["Pr", "1a", 0, 0, 0], ["Bi", "2h", 0.5, 0.5, 0.282], ["O", "4i", 0, 0.5, 0.1642], ["Cl", "1b", 0, 0, 0.5]], "relaxed_in": "r²SCAN", "starting_structure": "a measured one from the Crystallography Open Database"}, "ground_state": {"method": "r²SCAN", "program": "our DFT code", "energy_above_hull_meV_per_atom": 0, "magnetic_order_without_4f_moments": "none"}, "notes_on_the_results": {"notes": ["The zone's boundary is listed only where a wave doubles the cell. The softest mode there has 72% of its kinetic energy on Bi and 20% on Pr, and moves the atoms mostly perpendicular to c. Bi moves furthest.", "The spectrum has no gap wider than 6 cm⁻¹.", "The remaining notes are on the crystal's structure and ground state.", "The ground state's band edges weren't searched for again with spin–orbit coupling, so its gap with that may be too wide."]}, "run_times": {"this_property": ["Our DFT code, r²SCAN single point, 9 runs (8 atoms, 256 k-points): 15 to 34 s each on 4 vCPUs (AMD EPYC), summing to 4.3 min.", "Our DFT code, r²SCAN single point, 24 runs: from 16 s (16 atoms, 128 k-points) to 50 s (32 atoms, 64 k-points) on 16 vCPUs (AMD EPYC), summing to 10 min.", "Our DFT code, r²SCAN DFPT permittivity and Born charges with their ground state (8 atoms, 100 k-points, 400-point k-mesh for the field's response in a reduced basis, 1,176-point k-mesh for the sum of the electric susceptibility): 1.9 min on 4 vCPUs (AMD EPYC).", "phonopy, phonon spectrum and thermal properties from given force constants (8 atoms): 2 s on 4 vCPUs (AMD EPYC).", "phonopy, phonon density of states from given force constants (8 atoms): 2 s on 4 vCPUs (AMD EPYC).", "phonopy, phonon dispersion from given force constants (8 atoms): 1 s on 4 vCPUs (AMD EPYC).", "Together these used 3.2 vCPU-hours."]}}